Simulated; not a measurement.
{"formula": "MgCO3", "space_group": "P321", "property": "Raman spectrum", "method": {"name": "harmonic modes at Γ, from force constants, Born charges and Raman tensors by perturbation theory in r²SCAN, with Placzek's formula for a powder's areas at 532 nm and 300 K, off resonance", "program": "The DFT code, with our own scripts for the modes, their symmetries and their areas", "known_error": "In our tests on 40 insulators, half of 110 measured Raman lines were met within 1.4%, and nine in ten within 7%; the line of largest area was the one that is measured strongest in 8 of 10 crystals (whose spectra we took from memory), and no efficiency was set against a measured one."}, "notes": ["Strongest means of largest area. Widths aren't calculated, and a narrow line may stand taller.", "Only a few kinds of bond are examined in naming a mode's motion, so it may also stretch others.", "Stability away from Γ wasn't calculated.", "The remaining notes are on the crystal's structure and ground state.", "The gap in r²SCAN is typically 20 to 30% too narrow, by our tests."], "values": {"lines_allowed_by_symmetry": 20, "strongest_line_cm-1": 1104, "strongest_line_percent_of_area": 52, "strongest_line_efficiency_1e-9_per_cm_per_sr": 35, "total_efficiency_1e-9_per_cm_per_sr": 68, "lines": [{"frequency_cm-1": 127, "symmetry": "E", "area_percent_of_strongest": 2, "kinetic_energy_and_motion": "O 74%, C 16%; shifts CO₃ groups"}, {"frequency_cm-1": 177, "symmetry": "E", "area_percent_of_strongest": 2, "kinetic_energy_and_motion": "O 65%, Mg 20%; shifts CO₃ groups"}, {"frequency_cm-1": 221, "symmetry": "E", "area_percent_of_strongest": 5, "kinetic_energy_and_motion": "O 89%; turns CO₃ groups"}, {"frequency_cm-1": 266, "symmetry": "E", "area_percent_of_strongest": 3, "kinetic_energy_and_motion": "O 73%, Mg 26%; turns CO₃ groups"}, {"frequency_cm-1": 281, "symmetry": "E", "area_percent_of_strongest": 11, "kinetic_energy_and_motion": "Mg 65%, O 33%"}, {"frequency_cm-1": 288, "symmetry": "A1", "area_percent_of_strongest": "<1", "kinetic_energy_and_motion": "O 85%"}, {"frequency_cm-1": 298, "symmetry": "A1", "area_percent_of_strongest": "<1", "kinetic_energy_and_motion": "O 60%, Mg 35%"}, {"frequency_cm-1": 331, "symmetry": "E", "area_percent_of_strongest": 2, "kinetic_energy_and_motion": "Mg 72%, O 26%; stretches Mg–O"}, {"frequency_cm-1": 360, "symmetry": "E", "area_percent_of_strongest": 18, "kinetic_energy_and_motion": "O 65%, Mg 33%; turns CO₃ groups"}, {"frequency_cm-1": 373, "symmetry": "E", "area_percent_of_strongest": 11, "kinetic_energy_and_motion": "O 63%, Mg 34%; stretches Mg–O"}, {"frequency_cm-1": 425, "symmetry": "A1", "area_percent_of_strongest": "<1", "kinetic_energy_and_motion": "Mg 59%, O 29%; stretches Mg–O"}, {"frequency_cm-1": 733, "symmetry": "E", "area_percent_of_strongest": 12, "kinetic_energy_and_motion": "O 92%; bends CO₃ groups"}, {"frequency_cm-1": 740, "symmetry": "E", "area_percent_of_strongest": 3, "kinetic_energy_and_motion": "O 92%; bends CO₃ groups"}, {"frequency_cm-1": 743, "symmetry": "E", "area_percent_of_strongest": "<1", "kinetic_energy_and_motion": "O 92%; bends CO₃ groups"}, {"frequency_cm-1": 881, "symmetry": "A1", "area_percent_of_strongest": "<1", "kinetic_energy_and_motion": "C 74%, O 26%; bends CO₃ groups"}, {"frequency_cm-1": 1104, "symmetry": "A1", "area_percent_of_strongest": 100, "kinetic_energy_and_motion": "O 100%; stretches C–O symmetrically"}, {"frequency_cm-1": 1107, "symmetry": "A1", "area_percent_of_strongest": 16, "kinetic_energy_and_motion": "O 100%; stretches C–O symmetrically"}, {"frequency_cm-1": 1427, "symmetry": "E", "area_percent_of_strongest": 1, "kinetic_energy_and_motion": "C 74%, O 26%; stretches C–O antisymmetrically"}, {"frequency_cm-1": 1452, "symmetry": "E", "area_percent_of_strongest": 2, "kinetic_energy_and_motion": "C 74%, O 26%; stretches C–O antisymmetrically"}, {"frequency_cm-1": 1466, "symmetry": "E", "area_percent_of_strongest": 2, "kinetic_energy_and_motion": "C 74%, O 26%; stretches C–O antisymmetrically"}], "optical_modes_by_where_symmetry_allows_them": {"Raman": "6A1", "infrared": "8A2", "Raman and infrared": "14E"}, "mean_electronic_permittivity": 2.65}, "structure": {"cell": {"a": 4.62, "c": 7.644}, "sites": [["Mg", "1a", 0, 0, 0], ["Mg", "2d", "1/3", "2/3", 0.3366], ["C", "1b", 0, 0, 0.5], ["C", "2d", "1/3", "2/3", 0.8262], ["O", "3f", 0.7221, 0, 0.5], ["O", "6g", 0.0566, 0.3875, 0.8266]], "relaxed_in": "r²SCAN", "starting_structure": "a guess, made by putting other elements into another crystal's structure, and relaxing or resizing it with learned potentials"}, "ground_state": {"method": "r²SCAN", "program": "dft", "energy_above_hull_meV_per_atom": 28, "magnetic_order": "none"}, "notes_on_the_results": {"notes": ["In the vibration at 1104 cm⁻¹, with the largest move of an atom taken as 0.1 Å, the first-order changes of length include +0.03 to +0.10 Å for C–O (1.28 Å long) and −0.05 to −0.01 Å for Mg–O (2.10 to 2.14 Å long, and changing most at 2.10).", "For the three strongest lines, the sites with at least 15% of the kinetic energy are: O2 (95%) in the A1 line at 1104 cm⁻¹; O1 (42%), Mg2 (30%) and O2 (23%) in the E line at 360 cm⁻¹; O1 (95%) in the A1 line at 1107 cm⁻¹. An element's sites are numbered in the structure's order.", "Polar modes are given at their transverse frequencies, with only the Raman area that is scattered within about 15 cm⁻¹ of those. Their longitudinal and oblique waves scatter at other frequencies, up to 1603 cm⁻¹, and are left out of the lines, the total and the shares.", "The remaining notes are on the crystal's structure and ground state.", "The crystal lies 28 meV per atom above another structure of this formula, a measured one (COD 9000971) in space group R-3c."]}, "run_times": {"this_property": ["r²SCAN DFPT Γ-point phonons, permittivity and Born charges with their ground state (15 atoms, 75 k-points, further k-points of its own for the field's response): 19 s on 16 vCPUs (Intel Xeon).", "r²SCAN DFPT Raman tensors and χ⁽²⁾ with their ground state (15 atoms, 32 k-points, 75-point k-mesh for the density and further k-points of its own for the field's response): 59 s on 16 vCPUs (Intel Xeon).", "Together these used 21 vCPU-minutes."]}}